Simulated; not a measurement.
{"formula": "Cr2Fe", "space_group": "P-1", "property": "altermagnetism and spin splitting", "method": {"name": "r²SCAN", "program": "dft", "known_error": "Its classing of a given order agreed with a second analysis for all 137 antiferromagnets in our tests, so it is as sure as the calculated order and structure."}, "notes": ["The remaining notes are on the crystal's structure and ground state.", "r²SCAN puts the magnetic metals Cr, Fe and Co too low in energy beside many of their compounds, so one that has been made can seem unstable, most of all where that element is among its competing phases.", "r²SCAN can give a metal moments that are too large, or that the real one lacks, and can choose the wrong order."], "values": {"is_altermagnet": false, "largest_spin_moment_within_a_sphere_μB": 2.91}, "structure": {"cell": {"a": 2.586, "b": 4.856, "c": 6.439, "alpha": 78.41, "beta": 81.2, "gamma": 79.87}, "sites": [["Cr", "2i", 0.0915, 0.0842, 0.1646], ["Cr", "2i", 0.2528, 0.2511, 0.5001], ["Fe", "2i", 0.4099, 0.4187, 0.8327]], "relaxed_in": "r²SCAN", "starting_structure": "a calculated one from the Alexandria database"}, "ground_state": {"method": "r²SCAN", "program": "dft", "energy_above_hull_meV_per_atom": 263, "magnetic_order": "antiferromagnetic"}, "notes_on_the_results": {"notes": ["In the calculated order, spins are opposed in all of the Cr1–Fe pairs at 2.53 Å and in all of the Cr2–Cr2 pairs at 2.54 Å. An element's sites are numbered as they come in the structure. The real crystal's pattern can be another.", "It isn't an altermagnet, since a translation takes one spin's atoms to the other's, which makes the two spins' bands the same at every k-point. None of the orders that were searched is one."]}}